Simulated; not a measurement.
{"formula": "Al2O3", "space_group": "Pbca", "property": "phonon spectrum", "method": {"name": "harmonic phonons by finite displacements in r²SCAN", "program": "The DFT code for the forces and phonopy 4.13 for the interpolation, with our own scripts for the force constants and sums", "known_error": "In our tests of r²SCAN on insulators without moments, the highest optical frequency at Γ, without any longitudinal shift, was typically 1.3% from the measured one (91 crystals) and the entropy at 298 K 1.2% (62), with nine in ten within about 6 and 4%, but one soft polar mode was 30% too low."}, "notes": ["The force constants are from frozen waves at 8 distinct wavevectors, on a superlattice that is at least 9 Å across.", "The LO–TO splitting is from Born charges and ε∞ found by perturbation theory with r²SCAN.", "The optical frequencies at Γ are without the shift of the longitudinal modes.", "On a superlattice under 10 Å across the displacements may be off by 5% or more, since it has few of the long waves on which they rest.", "The sums over the modes are given whether or not the crystal survives to each temperature, and leave out anharmonicity and thermal expansion.", "An instability between the calculated wavevectors could be missed, as could a weak one to a uniform strain.", "The Debye temperature is that of a Debye spectrum with the same mean frequency, and can lie far from the usual one, which rests on the sound waves.", "The dispersion's lines are in the reciprocal axes of the conventional cell, and run from Γ up to the wave that doubles the primitive cell. A point with * is interpolated, which is least sure for the lowest branches, and can make a real mode imaginary. At ζ = 0 the longitudinal modes have their shift for that direction. On a superlattice under 10 Å across, a low mode with * can be off by half or more, as one was in our test of HfVGe. Only the lowest and the highest modes are listed, and … stands for the rest.", "Wavevectors q are in the reciprocal axes of the conventional cell.", "The remaining notes are on the crystal's structure and ground state.", "The gap in r²SCAN is typically 20 to 30% too narrow, by our tests."], "structure": {"cell": {"a": 4.782, "b": 5.042, "c": 13.955}, "sites": [["Al", "8c", 0.0003, 0.1834, 0.0731], ["Al", "8c", 0.0024, 0.2455, 0.3216], ["O", "8c", 0.1433, 0.1165, 0.2033], ["O", "8c", 0.1532, 0.6649, 0.5498], ["O", "8c", 0.1976, 0.5385, 0.8766]], "relaxed_in": "r²SCAN", "starting_structure": "a calculated one from the Materials Project"}, "values": {"has_imaginary_modes": false, "highest_frequency_cm-1": 906, "optical_frequencies_at_gamma_cm-1": [141, 156, 157, 161, 223, 233, 241, 259, 265, 275, 293, 295, 316, 320, 321, 332, 335, 335, 337, 341, 348, 348, 356, 357, 360, 360, 370, 374, 375, 376, 379, 391, 391, 393, 401, 409, 415, 418, 419, 419, 424, 424, 425, 430, 434, 437, 442, 446, 447, 450, 453, 458, 471, 471, 473, 481, 483, 485, 491, 492, 493, 507, 507, 519, 530, 533, 535, 536, 536, 536, 541, 549, 556, 561, 567, 573, 574, 575, 577, 581, 584, 592, 598, 599, 600, 608, 615, 623, 625, 625, 632, 642, 648, 652, 664, 673, 684, 696, 697, 699, 705, 710, 714, 719, 723, 729, 741, 770, 774, 778, 785, 790, 791, 791, 792, 839, 859], "highest_longitudinal_frequency_at_gamma_cm-1": 906, "frequencies_at_zone_boundary_cm-1": {"q = (0, 0, 1/2)": [78, 78, 81, 81, 124, 124, 201, 201, 228, 228, 273, 273, 283, 283, 322, 322, 322, 322, 332, 332, 340, 340, 340, 340, 353, 353, 358, 358, 362, 362, 364, 364, 379, 379, 391, 391, 401, 401, 409, 409, 423, 423, 424, 424, 429, 429, 441, 441, 442, 442, 445, 445, 459, 459, 460, 460, 475, 475, 486, 486, 494, 494, 497, 497, 519, 519, 526, 526, 526, 526, 532, 532, 546, 546, 555, 555, 557, 557, 581, 581, 583, 583, 583, 583, 606, 606, 612, 612, 613, 613, 632, 632, 632, 632, 639, 639, 681, 681, 682, 682, 697, 697, 712, 712, 716, 716, 726, 726, 750, 750, 774, 774, 787, 787, 793, 793, 817, 817, 871, 871], "q = (0, 1/2, 0)": [173, 173, 205, 205, 224, 224, 230, 230, 231, 231, 244, 244, 280, 280, 287, 287, 304, 304, 310, 310, 319, 319, 322, 322, 357, 357, 360, 360, 379, 379, 387, 387, 395, 395, 405, 405, 411, 411, 415, 415, 422, 422, 425, 425, 433, 433, 450, 450, 451, 451, 463, 463, 474, 474, 482, 482, 491, 491, 499, 499, 507, 507, 512, 512, 518, 518, 522, 522, 522, 522, 529, 529, 532, 532, 540, 540, 546, 546, 554, 554, 563, 563, 571, 571, 577, 577, 602, 602, 622, 622, 643, 643, 651, 651, 655, 655, 667, 667, 680, 680, 682, 682, 694, 694, 712, 712, 714, 714, 744, 744, 753, 753, 792, 792, 828, 828, 839, 839, 854, 854], "q = (1/2, 0, 0)": [186, 186, 213, 213, 230, 230, 240, 240, 243, 243, 252, 252, 275, 275, 283, 283, 287, 287, 304, 304, 318, 318, 321, 321, 344, 344, 347, 347, 364, 364, 376, 376, 395, 395, 402, 402, 409, 409, 411, 411, 413, 413, 420, 420, 430, 430, 436, 436, 453, 453, 454, 454, 463, 463, 470, 470, 485, 485, 490, 490, 497, 497, 498, 498, 502, 502, 514, 514, 527, 527, 533, 533, 541, 541, 543, 543, 551, 551, 551, 551, 564, 564, 565, 565, 585, 585, 591, 591, 614, 614, 616, 616, 643, 643, 643, 643, 656, 656, 664, 664, 679, 679, 685, 685, 736, 736, 743, 743, 772, 772, 786, 786, 795, 795, 819, 819, 837, 837, 859, 859], "q = (0, 1/2, 1/2)": [190, 190, 190, 190, 210, 210, 210, 210, 258, 258, 258, 258, 287, 287, 287, 287, 298, 298, 298, 298, 324, 324, 324, 324, 347, 347, 347, 347, 382, 382, 382, 382, 403, 403, 403, 403, 419, 419, 419, 419, 431, 431, 431, 431, 438, 438, 438, 438, 462, 462, 462, 462, 467, 467, 467, 467, 491, 491, 491, 491, 505, 505, 505, 505, 523, 523, 523, 523, 528, 528, 528, 528, 544, 544, 544, 544, 551, 551, 551, 551, 559, 559, 559, 559, 591, 591, 591, 591, 632, 632, 632, 632, 658, 658, 658, 658, 667, 667, 667, 667, 689, 689, 689, 689, 714, 714, 714, 714, 747, 747, 747, 747, 808, 808, 808, 808, 850, 850, 850, 850], "q = (1/2, 0, 1/2)": [199, 199, 199, 199, 228, 228, 228, 228, 263, 263, 263, 263, 271, 271, 271, 271, 296, 296, 296, 296, 321, 321, 321, 321, 342, 342, 342, 342, 370, 370, 370, 370, 394, 394, 394, 394, 408, 408, 408, 408, 420, 420, 420, 420, 443, 443, 443, 443, 459, 459, 459, 459, 464, 464, 464, 464, 481, 481, 481, 481, 497, 497, 497, 497, 511, 511, 511, 511, 520, 520, 520, 520, 541, 541, 541, 541, 554, 554, 554, 554, 568, 568, 568, 568, 591, 591, 591, 591, 612, 612, 612, 612, 643, 643, 643, 643, 660, 660, 660, 660, 682, 682, 682, 682, 738, 738, 738, 738, 781, 781, 781, 781, 804, 804, 804, 804, 851, 851, 851, 851], "q = (1/2, 1/2, 1/2)": [233, 233, 233, 233, 264, 264, 264, 264, 273, 273, 273, 273, 288, 288, 288, 288, 308, 308, 308, 308, 328, 328, 328, 328, 350, 350, 350, 350, 354, 354, 354, 354, 379, 379, 379, 379, 390, 390, 390, 390, 403, 403, 403, 403, 419, 419, 419, 419, 453, 453, 453, 453, 453, 453, 453, 453, 474, 474, 474, 474, 487, 487, 487, 487, 516, 516, 516, 516, 518, 518, 518, 518, 546, 546, 546, 546, 558, 558, 558, 558, 581, 581, 581, 581, 614, 614, 614, 614, 642, 642, 642, 642, 652, 652, 652, 652, 689, 689, 689, 689, 706, 706, 706, 706, 746, 746, 746, 746, 747, 747, 747, 747, 793, 793, 793, 793, 819, 819, 819, 819], "q = (1/2, 1/2, 0)": [234, 234, 234, 234, 263, 263, 263, 263, 273, 273, 273, 273, 288, 288, 288, 288, 310, 310, 310, 310, 329, 329, 329, 329, 349, 349, 349, 349, 354, 354, 354, 354, 380, 380, 380, 380, 388, 388, 388, 388, 402, 402, 402, 402, 422, 422, 422, 422, 447, 447, 447, 447, 463, 463, 463, 463, 474, 474, 474, 474, 488, 488, 488, 488, 505, 505, 505, 505, 520, 520, 520, 520, 547, 547, 547, 547, 562, 562, 562, 562, 579, 579, 579, 579, 614, 614, 614, 614, 644, 644, 644, 644, 650, 650, 650, 650, 688, 688, 688, 688, 708, 708, 708, 708, 738, 738, 738, 738, 753, 753, 753, 753, 793, 793, 793, 793, 819, 819, 819, 819]}, "dispersion_cm-1": {"(ζ, 0, 0)": {"ζ = 0": [0, 0, 0, 141, 156, 157, 161, 223, 233, 241, 259, 265, 275, 293, 295, 316, 320, "…", 791, 792, 839, 859, 906], "ζ = 1/4*": [98, 115, 167, 173, 178, 183, 195, 238, 254, 264, 269, 271, 289, 292, 294, "…", 802, 812, 851, 852, 893], "ζ = 1/2": [186, 186, 213, 213, 230, 230, 240, 240, 243, 243, 252, 252, 275, 275, 283, 283, 287, 287, 304, 304, 318, 318, 321, 321, 344, 344, 347, 347, 364, 364, "…", 786, 786, 795, 795, 819, 819, 837, 837, 859, 859]}, "(0, ζ, 0)": {"ζ = 0": [0, 0, 0, 141, 156, 157, 161, 223, 233, 241, 259, 265, 275, 293, 295, 316, 320, "…", 791, 792, 839, 850, 899], "ζ = 1/4*": [94, 109, 170, 171, 173, 181, 189, 234, 246, 265, 274, 278, 279, 286, 290, "…", 814, 819, 847, 849, 884], "ζ = 1/2": [173, 173, 205, 205, 224, 224, 230, 230, 231, 231, 244, 244, 280, 280, 287, 287, 304, 304, 310, 310, 319, 319, 322, 322, 357, 357, 360, 360, 379, 379, "…", 753, 753, 792, 792, 828, 828, 839, 839, 854, 854]}, "(0, 0, ζ)": {"ζ = 0": [0, 0, 0, 142, 156, 157, 161, 223, 233, 241, 259, 265, 275, 293, 295, 316, 320, "…", 791, 792, 839, 859, 877], "ζ = 1/4*": [40, 40, 62, 115, 120, 178, 182, 196, 217, 254, 263, 277, 284, 288, 290, "…", 792, 800, 831, 864, 876], "ζ = 1/2": [78, 78, 81, 81, 124, 124, 201, 201, 228, 228, 273, 273, 283, 283, 322, 322, 322, 322, 332, 332, 340, 340, 340, 340, 353, 353, 358, 358, 362, 362, 365, 365, "…", 774, 774, 787, 787, 793, 793, 817, 817, 871, 871]}}, "density_of_states": {"bin_width_cm-1": 50, "percent_of_modes": [0, 0, 1, 2, 4, 7, 7, 10, 11, 10, 11, 8, 8, 7, 5, 5, 3, 1, 0]}, "mean_frequency_cm-1": 498, "mean_frequency_by_element_cm-1": {"Al": 430, "O": 543}, "debye_temperature_of_the_mean_frequency_K": 955, "widest_gap_cm-1": 0, "zero_point_energy_meV_per_atom": 92.5, "vibrational_free_energy_meV_per_atom": {"50 K": 93, "100 K": 92, "200 K": 89, "298 K": 82, "600 K": 27, "1000 K": -98}, "vibrational_entropy_J_per_K_mol_atoms": {"50 K": 0.1, "100 K": 0.9, "200 K": 5.1, "298 K": 10.3, "600 K": 23.8, "1000 K": 35.6}, "isochoric_heat_capacity_J_per_K_mol_atoms": {"50 K": 0.3, "100 K": 2.7, "200 K": 10.3, "298 K": 15.8, "600 K": 22.0, "1000 K": 23.8}, "isochoric_specific_heat_at_298_K_J_per_g_K": 0.773, "mean_on_site_force_constant_N_per_m": {"Al": 335, "O": 303}, "rms_displacement_along_one_axis_at_298_K_Å": {"Al": 0.054, "O": 0.057}, "rms_displacement_along_one_axis_at_0_K_Å": {"Al": 0.041, "O": 0.047}, "rms_displacement_by_axis_at_298_K_Å": {"Al": {"a": 0.053, "b": 0.054, "c": 0.055}, "O": {"a": 0.055, "b": 0.058, "c": 0.057}}}, "measured": ["Measured on Al2O3 (α, R-3c): Debye temperature 1050 K (approximate value).", "Measured on Al2O3 (sapphire, R-3c): Debye temperature 1010 K.", "Measured on Al2O3 (corundum, R-3c): Debye temperature 1029 K (polycrystal, 298 K, from elastic constants).", "Measured on Al2O3 (phase not stated): heat capacity 77 J/(mol K) (298 K).", "Measured on Al2O3 (phase not stated): heat capacity 79 J/(mol K), or 15.8 J/(K·mol of atoms) (ceramic, 298 K, 99.9% pure).", "Measured on Al2O3 (alpha, R-3c): heat capacity 79.04 J/(mol K) (298.15 K).", "Measured on Al2O3 (corundum, R-3c): highest zone-centre phonon 751 cm⁻¹ (ceramic, Raman backscattering).", "Measured on Al2O3 (corundum (α), R-3c): standard entropy 12.186 cal/(mol K) (298 K).", "Measured on Al2O3 (α, R-3c): standard entropy 50.92 J/(mol K).", "Measured on Al2O3 (hexagonal, R-3c): standard entropy 51 J/(mol K) (298.15 K)."], "ground_state": {"method": "r²SCAN", "program": "dft", "energy_above_hull_meV_per_atom": 52, "magnetic_order": "none"}, "notes_on_the_results": {"notes": ["The zone's boundary is listed only where a wave doubles the cell. The softest mode there has 54% of its kinetic energy on Al and 46% on O, and moves the atoms mostly along b.", "The spectrum has no gap wider than 6 cm⁻¹.", "The remaining notes are on the crystal's structure and ground state.", "The crystal lies 52 meV per atom above another structure of this formula, a measured one (COD 2300448) in space group R-3c."]}, "run_times": {"this_property": ["r²SCAN single point (40 atoms, 64 k-points): 43 s on 4 vCPUs (Intel Xeon).", "r²SCAN single point, 135 runs: from 11 s (40 atoms, 64 k-points) to 82 s (80 atoms, 32 k-points) on 16 vCPUs, summing to 93 min.", "r²SCAN DFPT permittivity and Born charges with their ground state (40 atoms, 32 k-points, further k-points of its own for the field's response): 29 s on 16 vCPUs (Intel Xeon).", "phonopy, phonon spectrum and thermal properties from given force constants (40 atoms): 13 s on 4 vCPUs (AMD EPYC).", "phonopy, phonon density of states from given force constants (40 atoms): 5 s on 4 vCPUs (AMD EPYC).", "phonopy, phonon dispersion from given force constants (40 atoms): 3 s on 4 vCPUs (AMD EPYC).", "Together these used 25 vCPU-hours."]}}